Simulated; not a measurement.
{"formula": "MoNiIr2", "space_group": "Pmmn", "property": "optical response and colour of a metal", "method": {"name": "r²SCAN", "program": "dft", "known_error": "In our tests on 21 metals, its reflectance near 633 nm missed the measured one by 4 percentage points in the median, but by 19 to 28 in copper, TiN and AuAl₂, and in an earlier test by 38 in VN."}, "notes": ["The spectrum is that of independent particles, without local fields or spin–orbit coupling. The free electrons' damping isn't calculated, but taken as 0.1 eV. The transitions between bands are smeared by 0.1 eV, and their lifetimes, which would smooth peaks and dips, are left out.", "A reflectance is a flat surface's at normal incidence, and the colour is that of its mirror reflection in daylight. They and ε are means over polarisations. The film is free-standing and has that mean ε, and the sunlight is AM1.5G. The sphere is far smaller than the wavelength, and a value for a range is a mean over photon energy.", "The lowest plasmon is taken as the first energy at which ε₁ rises through zero with an ε₂ under 2, or under 5 if that zero is sharp."], "structure": {"origin_choice": 2, "cell": {"a": 4.278, "b": 5.43, "c": 4.678}, "sites": [["Mo", "2a", 0.25, 0.25, 0.1613], ["Ni", "2b", 0.25, 0.75, 0.1643], ["Ir", "4e", 0.25, 0.0048, 0.6777]], "relaxed_in": "r²SCAN", "starting_structure": "a calculated one from the Alexandria database"}, "values": {"unscreened_plasma_energy_of_free_electrons_eV": 3.92, "least_unscreened_plasma_energy_over_polarisations_eV": 3.22, "polarisation_of_plasmon_and_onset": "along a", "lowest_plasmon_eV": null, "interband_onset_eV": null, "reflectance_percent": {"450 nm": 67, "550 nm": 63, "633 nm": 62, "650 nm": 62}, "permittivity_at_633_nm": {"ε1": 10, "ε2": 42}, "interband_ε2": {"0.5 eV": 74, "0.75 eV": 56, "1 eV": 57, "1.25 eV": 42, "1.5 eV": 42, "2 eV": 42, "3 eV": 35, "5 eV": 10}, "colour_CIELAB": {"L*": 83, "a*": 0, "b*": -3, "C*": 3}, "sunlight_absorbed_by_an_opaque_piece_percent": 35, "daylight_through_a_10_nm_film_percent": 9, "width_of_hyperbolic_range_eV": 0.0, "absorption_of_a_small_sphere_in_water_um2_per_um3": {"400 to 700 nm": 6.1, "700 to 1350 nm": 2.7}, "mean_interband_ε2_from_800_to_2500_nm": 52}, "ground_state": {"method": "r²SCAN", "program": "dft", "energy_above_hull_meV_per_atom": 0, "magnetic_order": "none"}, "notes_on_the_results": {"notes": ["The free electrons' plasma energy is 3.92 eV (4.7 along a, 3.7 along b and 3.2 along c). The plasmon is given for light polarised along a, where the crystal conducts best. That polarisation's ε₁ first rises through zero at 0.73 eV, but with an ε₂ of 77 that is too damped to count as a plasmon. That polarisation has no plasmon up to 24 eV.", "For light polarised along a, the ε₂ of the transitions between bands is already over 1 at 0.3 eV, the lowest energy that is looked at, so no onset is given.", "At 633 nm, depending on the polarisation, it reflects 62% along a, 64% along b and 61% along c, a contrast of 2 points by the unrounded values.", "The absorption of a small sphere of it in water has no strong, clear peak between 0.5 and 5 eV, but rises to 41 μm² per μm³ by 5 eV. The sphere's plasmon needs ε₁ near −3.5 and a small ε₂.", "From 0.94 eV to 1.41 eV, ε₁ is negative for one polarisation and positive for another, and that is the widest of several such stretches. But to count as hyperbolic it has to be larger in size than ε₂ in both, and no such range is 0.05 eV wide. Within that stretch it comes nearest at 1.20 eV, where ε is −19 + 51i along a, 27 + 41i along b and 16 + 45i along c."]}, "run_times": {"this_property": ["r²SCAN single point with independent-particle optics (8 atoms, 560 k-points, 280-point k-mesh for the optics, 143 bands, k·p interpolation between the k-points): 1.8 min on 4 vCPUs (AMD EPYC)."]}}